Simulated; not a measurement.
{"formula": "Pd6ZnSb", "space_group": "P4/mmm", "property": "plasma frequency and Fermi velocity", "method": {"name": "r²SCAN", "program": "The DFT code and BoltzTraP2 26.3.1", "known_error": "In our tests on 28 metals, its plasma frequencies missed the measured ones by 13% in the median and were mostly too high, most of all in the magnets Fe and FeSn, at 1.7 and 2.6 times the measured."}, "notes": ["BoltzTraP2 interpolated the bands from 405 irreducible k-points. The sums over the Fermi surface are at 300 K, without spin–orbit coupling. The plasma frequency is Drude's, unscreened. All electrons are taken to have one mean free path λ, which isn't calculated. Correlations that make electrons heavier are left out."], "caution": "The crystal's structure or ground state is in some doubt; see the notes after the results.", "structure": {"cell": {"a": 3.967, "c": 7.81}, "sites": [["Pd", "1a", 0, 0, 0], ["Pd", "1b", 0, 0, 0.5], ["Pd", "4i", 0, 0.5, 0.2428], ["Zn", "1c", 0.5, 0.5, 0], ["Sb", "1d", 0.5, 0.5, 0.5]], "relaxed_in": "r²SCAN", "starting_structure": "a calculated one, made by putting other elements into a structure from the Materials Project or the Crystallography Open Database and relaxing it with the learned potential PET-OMat"}, "values": {"plasma_frequency_eV": 3.85, "rms_fermi_velocity_1e5_m_per_s": 3.5, "resistivity_times_mean_free_path_1e-16_ohm_m2": 13.5, "lowest_plasma_frequency_eV": 3.71, "highest_plasma_frequency_eV": 4.12, "resistivity_times_mean_free_path_along_best_axis_1e-16_ohm_m2": 11.4, "resistivity_times_mean_free_path_along_worst_axis_1e-16_ohm_m2": 14.9}, "ground_state": {"method": "r²SCAN", "program": "dft", "energy_above_hull_meV_per_atom": 37, "magnetic_order": "none"}, "notes_on_the_results": {"notes": ["The plasma frequency is 3.71 eV in the ab plane and 4.12 along c, with a root mean square of 3.85. On their own k-mesh, these sums have 0.71 states per eV and atom at the Fermi level.", "The resistivity times λ is 14.9 × 10⁻¹⁶ Ω m² in the ab plane and 11.4 along c, with a harmonic mean of 13.5.", "The remaining notes are on the crystal's structure and ground state.", "Another structure of this formula, one from Alexandria in space group P4/mmm too but with its atoms arranged differently, lies 6 meV per atom below the crystal."]}, "run_times": {"this_property": ["r²SCAN single point with band energies, 2 runs (8 atoms, 384 k-points): 15 s (bands at 72 k-points) and 22 s (bands at 168 k-points) on 4 vCPUs (AMD EPYC).", "r²SCAN single point with band energies, 3 runs (8 atoms, 384 k-points): from 9 s (bands at 405 k-points) to 15 s (bands at 320 k-points) on 16 vCPUs (AMD EPYC), summing to 35 s.", "BoltzTraP2, band interpolation and Boltzmann transport, 3 runs (8 atoms, 8 bands): from 7 s (72 irreducible k-points) to 8 s (405 irreducible k-points) on 4 vCPUs (AMD EPYC), summing to 23 s.", "Together these used 13 vCPU-minutes."]}}